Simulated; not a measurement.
{"material": "amorphous SiO₂/largely crystalline HfO₂ with an oxide layer of 50% Al and 50% Po", "family": "dipole layers between amorphous silica and largely crystalline hafnia", "design": {"dopant": "Al", "codopant": "Po", "share": 50}, "added_cations_1e14_per_cm2": {"Al": 3.63, "Po": 3.63}, "method": "Learned potentials made this structure. NEP89 quenched the two films, and PET-MAD relaxed them, and then, with every mass set to 25 u, melted the middle of the stack at 5000 K, held it at 3200 K for 4.5 ps, cooled it to 1400 K in 9 ps and then to 100 K, and relaxed it. r²SCAN at 500 eV (PAW, Γ point, dipole correction) then relaxed it for up to 12 steps, towards 0.12 eV/Å. Atoms tagged 0 stayed where the potentials put them, and those tagged 2 moved as one body. The undoped stacks' and crystalline oxides' values were calculated beforehand in the DFT code, with the same PAW files. A threshold shift is the vacuum step of a blank, which is the same stack with a layer of HfO₂, less this stack's.", "check_against_measurements": "This method missed its check: for six elements, differences between mean shifts were 0.32 V off, where 0.25 was allowed and predicting no change gives 0.44. That supports a large change's direction, and not its size. The other quantities are unchecked. Measured with Al alone, in other stacks: +40 mV for each 10¹⁴/cm² (Suarez-Segovia et al., IEEE Electron Device Letters), and +0.12 V for 0.56 nm of its oxide (Zheng et al., IEEE Transactions on Electron Devices, 2022). No measured shift was compared for Po.", "limits": "There is no silicon channel, gate metal or fixed charge, and the layer was put at the interface by hand. The potentials have no explicit long-range electrostatics. PET-MAD's energies favour large dipoles more than r²SCAN's do, so it probably exaggerates differences between layers. The slab's free faces can set its gap. The melt's height is fixed by an assumed volume for each oxide, which the added thickness mostly repeats.", "note": "This is one small glass. Its step scatters from glass to glass by 0.6 to 1.2 V, depending on the layer, so only the mean of many is a prediction. A state's shares are as the DFT code divides it among the atoms, and another division would give other shares.", "zero_of_the_shifts": "The blank only adds HfO₂ to HfO₂, which should shift nothing, yet its vacuum step lies 0.26 ± 0.05 V from that of the stack with no layer, for an unknown cause. So the zero of these shifts is unsure by about that much, and those from the blank were mostly more negative than the measured ones.", "threshold_shift_of_all_cells_V": {"mean": -0.625, "standard_error": 0.078, "cells": 123, "mean_from_the_stack_with_no_layer": -0.358}, "r2SCAN": {"vacuum_step_hafnia_less_silica_eV": -0.075, "slab_gap_eV": 2.021, "highest_filled_state_shares": {"O": 0.94, "Si": 0.0, "Hf": 0.05, "Po": 0.0, "Al": 0.0}, "lowest_empty_state_shares": {"O": 0.47, "Si": 0.01, "Hf": 0.01, "Po": 0.51, "Al": 0.01}, "threshold_shift_V": -1.509, "largest_force_left_eV_per_angstrom": 0.281, "dopants": {"Al": {"effective_coordination_number": 3.72, "oxygen_bond_angstrom": 1.751, "share_of_its_oxygens_on_Si": 0.46, "share_of_its_oxygens_on_Hf": 0.46}, "Po": {"effective_coordination_number": 3.48, "oxygen_bond_angstrom": 2.06, "share_of_its_oxygens_on_Si": 0.25, "share_of_its_oxygens_on_Hf": 0.5}}, "Si_O_Si_bridges": 43, "oxygens_on_one_Si": 10, "O_O_bonds": 0}, "structure_from_the_learned_potentials": {"cell_angstrom": [10.5, 10.5, 29.0], "elements": "O O Si O O O O Si O O O Si O O O Si O Si Si O O O O O O O Si O Si Si O O O Si O O Si O Si O Si O O O O Si O O Si O Si O O O O Si O O Si O O Si Si O O Si Si O Si Si O O O Hf O Hf O Hf Hf Hf Hf Hf O O O O O Hf O O O O O O O Hf O Hf O Hf O Hf O O Hf O Hf O Hf O O O Hf O O O O Hf O O O O O Hf O Hf Hf O O O Hf O Hf O O O O Hf O Hf O O O O O Po O O O O Al Al O O Al O O Po O O O Po O O Al Po", "tags": "0111011001111001111101001101100101010000011001100000110001111011000011011112221212222212111212112221222111221211112221221212112112111111222221211111111111111111111111", "positions_angstrom": [[8.967, 6.445, 8.24], [2.098, 1.23, 14.728], [1.636, 2.528, 11.383], [5.279, 6.45, 9.954], [9.405, 0.626, 8.126], [0.489, 8.007, 14.836], [9.449, 4.741, 10.44], [9.169, 3.607, 6.371], [5.308, 5.463, 5.412], [3.664, 2.722, 16.3], [10.272, 2.625, 15.556], [8.205, 7.535, 11.961], [4.415, 7.374, 12.239], [7.286, 8.563, 8.004], [1.901, 3.538, 7.653], [2.922, 2.662, 14.864], [8.948, 0.329, 10.821], [2.023, 4.336, 8.998], [9.739, 10.374, 9.487], [2.866, 9.534, 9.82], [4.008, 9.13, 7.493], [3.561, 4.788, 9.247], [6.119, 5.39, 7.845], [0.86, 5.498, 8.914], [8.022, 8.811, 12.945], [7.394, 0.817, 12.976], [3.455, 10.267, 8.488], [9.721, 4.458, 13.201], [8.265, 10.191, 13.803], [6.698, 5.622, 6.293], [3.082, 10.198, 5.331], [0.725, 0.33, 9.796], [2.336, 0.606, 7.664], [1.767, 10.194, 10.817], [7.866, 4.524, 5.946], [8.113, 2.876, 11.634], [9.377, 0.523, 6.499], [7.292, 7.122, 5.938], [1.704, 3.716, 6.05], [3.676, 7.601, 5.197], [1.979, 0.696, 6.07], [4.674, 10.225, 11.699], [6.921, 6.484, 12.276], [3.804, 6.419, 7.377], [4.608, 0.813, 9.011], [4.155, 3.426, 12.264], [6.635, 1.025, 10.425], [8.884, 2.026, 6.047], [8.414, 7.812, 8.914], [9.402, 3.874, 7.956], [4.685, 5.792, 8.568], [0.396, 0.261, 5.922], [1.597, 3.1, 9.908], [2.572, 3.643, 12.098], [2.661, 4.949, 5.488], [9.754, 5.168, 8.861], [0.123, 4.007, 5.689], [0.114, 2.578, 11.861], [7.81, 1.283, 11.463], [5.006, 4.78, 12.08], [7.83, 7.712, 10.403], [7.172, 8.71, 6.37], [9.481, 3.759, 11.762], [4.643, 2.352, 11.197], [8.358, 9.813, 6.001], [4.127, 9.036, 5.876], [3.829, 6.07, 5.794], [2.122, 2.226, 5.494], [5.386, 6.296, 11.581], [5.05, 0.884, 10.625], [5.762, 9.239, 5.704], [9.692, 8.794, 9.126], [7.956, 5.05, 15.317], [7.417, 3.017, 18.316], [2.744, 8.913, 13.817], [3.838, 9.453, 22.268], [0.336, 5.572, 23.748], [2.085, 1.617, 23.371], [3.477, 8.033, 18.37], [7.333, 4.209, 22.278], [5.599, 5.722, 19.58], [2.086, 6.869, 23.376], [9.076, 5.619, 21.796], [7.338, 8.017, 23.803], [9.074, 0.369, 21.785], [0.336, 8.015, 23.798], [3.838, 9.696, 20.055], [0.335, 4.206, 22.273], [7.126, 9.58, 20.114], [3.766, 5.918, 18.321], [0.119, 5.151, 16.052], [5.589, 8.339, 21.987], [6.747, 1.866, 19.66], [2.085, 5.618, 21.792], [7.371, 4.379, 20.105], [2.035, 9.234, 15.829], [7.333, 2.764, 23.8], [7.335, 9.455, 22.268], [9.082, 3.093, 21.984], [9.146, 5.528, 19.682], [9.085, 8.339, 21.984], [0.334, 9.454, 22.269], [7.33, 0.322, 23.742], [0.337, 4.437, 20.221], [7.251, 8.443, 18.444], [0.412, 10.043, 20.046], [9.081, 1.618, 23.37], [5.584, 3.092, 21.986], [2.226, 0.435, 19.625], [5.587, 5.621, 21.794], [1.875, 4.159, 18.032], [3.995, 9.251, 16.476], [3.797, 3.487, 18.14], [7.646, 10.035, 15.311], [3.837, 0.319, 23.741], [2.087, 3.09, 21.981], [0.336, 2.762, 23.793], [10.178, 10.471, 18.202], [5.583, 0.37, 21.782], [3.836, 8.014, 23.798], [9.078, 8.881, 17.914], [2.086, 8.339, 21.984], [9.02, 4.254, 18.114], [5.587, 6.868, 23.381], [9.77, 0.24, 13.818], [0.117, 3.19, 17.531], [5.584, 1.615, 23.371], [1.908, 3.86, 14.565], [5.308, 7.683, 19.152], [0.328, 0.322, 23.741], [5.594, 0.354, 19.677], [6.559, 7.361, 16.829], [2.024, 5.558, 19.643], [7.583, 6.745, 19.433], [5.706, 4.218, 18.143], [9.094, 1.691, 17.998], [7.332, 5.572, 23.758], [9.084, 6.87, 23.38], [3.832, 2.762, 23.8], [3.836, 4.206, 22.275], [2.083, 0.367, 21.788], [0.394, 10.4, 16.255], [3.836, 5.572, 23.75], [3.822, 4.42, 20.177], [5.486, 8.947, 14.253], [5.576, 10.427, 15.728], [3.915, 1.694, 19.101], [6.755, 2.517, 16.368], [0.133, 6.384, 18.54], [6.133, 10.156, 17.742], [0.182, 4.142, 14.642], [4.329, 8.978, 12.909], [2.053, 9.718, 18.012], [9.709, 7.048, 12.228], [0.304, 1.05, 14.94], [1.023, 9.098, 11.724], [2.224, 7.47, 19.704], [6.628, 3.631, 14.702], [1.105, 1.685, 18.458], [2.244, 1.037, 11.62], [5.405, 5.322, 14.953], [1.16, 7.519, 13.0], [2.082, 7.451, 16.759], [4.26, 2.811, 13.81], [0.609, 6.546, 16.878], [6.826, 6.85, 14.965]]}, "structure_after_r2SCAN": {"cell_angstrom": [10.5, 10.5, 29.0], "elements": "O O Si O O O O Si O O O Si O O O Si O Si Si O O O O O O O Si O Si Si O O O Si O O Si O Si O Si O O O O Si O O Si O Si O O O O Si O O Si O O Si Si O O Si Si O Si Si O O O Hf O Hf O Hf Hf Hf Hf Hf O O O O O Hf O O O O O O O Hf O Hf O Hf O Hf O O Hf O Hf O Hf O O O Hf O O O O Hf O O O O O Hf O Hf Hf O O O Hf O Hf O O O O Hf O Hf O O O O O Po O O O O Al Al O O Al O O Po O O O Po O O Al Po", "tags": "0111011001111001111101001101100101010000011001100000110001111011000011011112221212222212111212112221222111221211112221221212112112111111222221211111111111111111111111", "positions_angstrom": [[8.967, 6.445, 8.24], [2.03, 1.41, 14.621], [1.64, 2.604, 11.377], [5.263, 6.494, 9.937], [9.405, 0.626, 8.126], [0.411, 8.211, 14.758], [9.438, 4.787, 10.441], [9.169, 3.607, 6.371], [5.308, 5.463, 5.412], [3.557, 2.925, 16.222], [10.224, 2.806, 15.486], [8.224, 7.586, 11.964], [4.408, 7.441, 12.217], [7.286, 8.563, 8.004], [1.901, 3.538, 7.653], [2.86, 2.84, 14.77], [8.953, 0.3, 10.804], [2.017, 4.338, 8.995], [9.754, 10.363, 9.471], [2.848, 9.559, 9.827], [4.008, 9.13, 7.493], [3.561, 4.781, 9.242], [6.119, 5.39, 7.845], [0.86, 5.498, 8.914], [8.04, 8.867, 12.95], [7.324, 0.849, 12.878], [3.455, 10.267, 8.488], [9.496, 4.515, 13.213], [8.23, 10.297, 13.75], [6.698, 5.622, 6.293], [3.082, 10.198, 5.331], [0.721, 0.376, 9.774], [2.336, 0.606, 7.664], [1.758, 10.261, 10.807], [7.866, 4.524, 5.946], [8.139, 2.867, 11.526], [9.377, 0.523, 6.499], [7.292, 7.122, 5.938], [1.704, 3.716, 6.05], [3.676, 7.601, 5.197], [1.979, 0.696, 6.07], [4.682, 10.283, 11.666], [6.918, 6.568, 12.278], [3.804, 6.419, 7.377], [4.608, 0.813, 9.011], [4.194, 3.49, 12.211], [6.658, 1.032, 10.327], [8.884, 2.026, 6.047], [8.414, 7.812, 8.914], [9.402, 3.874, 7.956], [4.685, 5.792, 8.568], [0.396, 0.261, 5.922], [1.512, 3.113, 9.885], [2.629, 3.742, 11.967], [2.661, 4.949, 5.488], [9.754, 5.168, 8.861], [0.123, 4.007, 5.689], [0.157, 2.72, 11.963], [7.812, 1.286, 11.386], [5.06, 4.839, 12.051], [7.842, 7.757, 10.404], [7.172, 8.71, 6.37], [9.441, 3.806, 11.758], [4.718, 2.402, 11.173], [8.358, 9.813, 6.001], [4.127, 9.036, 5.876], [3.829, 6.07, 5.794], [2.122, 2.226, 5.494], [5.393, 6.367, 11.568], [5.081, 0.924, 10.595], [5.762, 9.239, 5.704], [9.709, 8.786, 9.097], [7.852, 5.429, 15.452], [7.344, 3.29, 18.235], [2.722, 9.034, 13.76], [3.739, 9.727, 22.176], [0.238, 5.846, 23.656], [1.986, 1.89, 23.28], [3.419, 8.27, 18.307], [7.235, 4.483, 22.186], [5.516, 5.962, 19.501], [1.988, 7.142, 23.284], [8.977, 5.893, 21.705], [7.239, 8.291, 23.711], [8.975, 0.642, 21.693], [0.237, 8.288, 23.707], [3.749, 9.949, 19.945], [0.237, 4.48, 22.182], [7.009, 9.858, 20.024], [3.698, 6.164, 18.234], [0.095, 5.344, 15.933], [5.49, 8.612, 21.896], [6.68, 2.138, 19.572], [1.986, 5.892, 21.701], [7.284, 4.645, 20.005], [1.957, 9.455, 15.78], [7.235, 3.038, 23.709], [7.237, 9.729, 22.177], [8.984, 3.366, 21.893], [9.065, 5.79, 19.586], [8.986, 8.612, 21.892], [0.236, 9.728, 22.178], [7.232, 0.596, 23.651], [0.251, 4.692, 20.115], [7.136, 8.722, 18.406], [0.312, 10.29, 19.936], [8.983, 1.892, 23.279], [5.485, 3.366, 21.895], [2.127, 0.666, 19.54], [5.488, 5.895, 21.703], [1.792, 4.429, 17.941], [3.913, 9.566, 16.389], [3.713, 3.744, 18.049], [7.589, 10.174, 15.245], [3.738, 0.593, 23.65], [1.989, 3.363, 21.89], [0.237, 3.036, 23.702], [10.076, 10.703, 18.108], [5.484, 0.643, 21.691], [3.738, 8.287, 23.707], [8.937, 9.156, 17.792], [1.987, 8.613, 21.892], [8.958, 4.495, 18.033], [5.489, 7.142, 23.289], [9.71, 0.41, 13.73], [0.048, 3.412, 17.471], [5.485, 1.889, 23.28], [1.848, 4.028, 14.393], [5.22, 7.924, 19.129], [0.229, 0.595, 23.649], [5.482, 0.669, 19.618], [6.269, 7.82, 16.73], [1.946, 5.807, 19.574], [7.491, 6.957, 19.216], [5.615, 4.456, 18.043], [9.008, 1.934, 17.893], [7.234, 5.846, 23.667], [8.986, 7.143, 23.288], [3.734, 3.035, 23.709], [3.737, 4.479, 22.183], [1.984, 0.64, 21.697], [0.306, 10.602, 16.155], [3.737, 5.845, 23.658], [3.728, 4.662, 20.078], [5.434, 9.073, 14.222], [5.545, 10.625, 15.683], [3.817, 1.958, 19.022], [6.708, 2.825, 16.239], [0.046, 6.641, 18.429], [6.05, 10.47, 17.66], [0.124, 4.294, 14.566], [4.302, 9.058, 12.872], [1.957, 9.937, 17.912], [9.723, 7.086, 12.235], [0.236, 1.245, 14.844], [0.981, 9.183, 11.711], [2.138, 7.722, 19.601], [6.662, 4.041, 14.664], [1.033, 1.909, 18.347], [2.241, 1.112, 11.596], [5.32, 5.624, 14.891], [1.15, 7.656, 13.014], [2.044, 7.656, 16.664], [4.232, 2.928, 13.765], [0.597, 6.712, 16.794], [6.688, 7.207, 14.947]]}, "run_times": ["melt and quench of 2 cells with the learned potential PET-MAD, 64 runs (166 atoms): 2,505 to 5,119 s each on 4 vCPUs (AMD EPYC, Intel Xeon).", "r²SCAN relaxation, 127 runs (166 atoms): 404 to 3,787 s each on 16 vCPUs (AMD EPYC, Intel Xeon).", "HSE06 single point, 4 runs (166 atoms): 652 to 1,815 s each on 16 vCPUs (AMD EPYC, Intel Xeon)."]}